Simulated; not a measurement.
{"material": "amorphous Al₆₁Si₃₉ oxynitride with 28% N", "family": "silicate glasses and oxynitrides", "design": {"base": "Si", "second": "Al", "second_percent": 61, "third": null, "third_percent": 0, "fourth": null, "fourth_percent": 0, "nitrogen": 28}, "nominal_atomic_percent": {"Al": 24.53, "N": 16.74, "O": 43.05, "Si": 15.68}, "method": "The learned potential PET-MAD-S 1.6 cooled 6 melts of about 102 atoms (starting temperature 3700 to 4100 K) at 81 to 91 K/ps, with its pressure corrected to DFT's, to 45% of their starting temperature, and then to 300 K in a few ps. r²SCAN+rVV10 then relaxed each glass's atoms and volume at 0 K. Springs kept the hot anions from pairing. So fast a quench leaves more disorder than a real glass has, and the composition may really crystallise or unmix. VASP then calculated the cells in r²SCAN+rVV10 at one k-point, without spin. A cell counts as relaxed if no force is over 0.15 eV/Å. A learned potential proposes how the ions follow a strain or a field, and directions in which it slides are pinned. That can leave one cell's modulus a fifth too high. The moduli are Voigt's averages, an upper bound. Neighbours are counted within 1.32 times the cation's usual distance to its three nearest anions, and their means are over the cations. The mean bond length averages each kind of bond's median. The formation energy is from the elements' crystals and molecules, whose runs had their own cutoff and k-meshes, with no correction. The electrons' responses are plain r²SCAN's. The spectrum is of independent electrons on a finer mesh, with the empty bands raised by HSE06's shift. Tauc's line is fitted where α is 30,000 to 200,000 per cm, and no gap is given where it ends well below the cells' lowest transitions. The index is at 633 nm, from ε∞ in a finite field, with that spectrum's dispersion.", "check_against_measurements": {"summary": "Against measurements on dense films and bulk glasses of oxides and oxynitrides, this method's mean error, and its root-mean-square error in a change, were: density 1% low and 5% (45 cases); Young's modulus 18% low and 21% (29 cases); index 1% high and 3% (34 cases); dielectric constant κ 3% low and 37% (76 cases); Tauc gap 13% low and 23% (31 cases, and 1 with no value). Over amorphous materials of all sorts, they were 1% high and 2% for 50 bond lengths, and 1% high and 13% for 53 coordination numbers. No formation energy or thermal conductivity was compared.", "properties": {"density": {"bar": "met", "least_change_taken_as_resolved": "12%"}, "Young's modulus": {"bar": "missed, with an error in a change of 21% (23% among films), against a bar of 11% and 64% for predicting no change", "least_change_taken_as_resolved": "26%"}, "refractive index": {"bar": "missed, with an error in a change of 4.1% among films, against a bar of 3.5% and 19% for predicting no change", "least_change_taken_as_resolved": "7%"}, "dielectric constant κ": {"bar": "missed, with an error in a change of 37% (45% among films), against a bar of 15% and 90% for predicting no change", "least_change_taken_as_resolved": "45%"}, "Tauc gap": {"bar": "missed, with an error in a change of 23%, against a bar of 9% and 39% for predicting no change", "least_change_taken_as_resolved": "26%"}, "mean bond length": {"bar": "missed, with an error in a change of 2.7% among films, against a bar of 2% and 22% for predicting no change", "least_change_taken_as_resolved": "4%"}, "mean coordination number": {"bar": "missed, with an error in a change of 13% (15% among films), against a bar of 10% and 69% for predicting no change", "least_change_taken_as_resolved": "17%"}}}, "density_g_per_cm3": {"mean": 2.993, "standard_error": 0.037, "cells": 6}, "youngs_modulus_gpa": {"mean": 160.081, "standard_error": 7.598, "cells": 5}, "refractive_index": {"mean": 1.752, "standard_error": 0.011, "cells": 4}, "static_dielectric_constant": {"mean": 8.234, "standard_error": 0.171, "cells": 4}, "tauc_gap_ev": {"mean": 5.443, "standard_error": 0.095, "cells": 4}, "mean_coordination": {"mean": 4.297, "standard_error": 0.04, "cells": 6}, "mean_bond_length_angstrom": {"mean": 1.779, "standard_error": 0.005, "cells": 6}, "formation_energy_ev_per_atom": {"mean": -2.52, "standard_error": 0.005, "cells": 6}, "reuss_lower_bound_on_youngs_modulus_gpa": 148.836, "neighbours": {"Al": {"N": {"number": 1.26, "median_distance_angstrom": 1.883}, "O": {"number": 3.207, "median_distance_angstrom": 1.823}}, "N": {"Al": {"number": 1.853, "median_distance_angstrom": 1.883}, "Si": {"number": 1.529, "median_distance_angstrom": 1.715}}, "O": {"Al": {"number": 1.822, "median_distance_angstrom": 1.823}, "Si": {"number": 0.875, "median_distance_angstrom": 1.645}}, "Si": {"N": {"number": 1.625, "median_distance_angstrom": 1.715}, "O": {"number": 2.406, "median_distance_angstrom": 1.645}}}, "spectrum": {"note": "Near and below the gap it includes the defect states that so fast a quench leaves.", "photon_energy_ev": [4.4, 4.9, 5.4, 5.9, 6.4, 6.9, 7.4, 7.9, 8.4], "epsilon_2": [0.007, 0.015, 0.05, 0.117, 0.25, 0.5, 0.834, 1.153, 1.602]}, "notes_on_the_results": {"remarks": ["Cell 2 gave no elastic constants. They came out unstable, which this method's noise can cause.", "HSE06's highest filled and lowest empty levels at Γ, which may be a defect's, lie 4.66, 4.49, 4.47, 4.46 eV apart in the cells. It puts the six levels on each side of the gap 0.96 eV further apart, on average, than r²SCAN does.", "Tauc's line is fitted to the cells' mean r²SCAN spectrum of independent electrons, raised by that much, where α is 30,000 to 200,000 cm⁻¹. α first reaches 10,000 cm⁻¹ at 5.60 eV and 100,000 cm⁻¹ at 7.05 eV.", "The cells' own indices are 1.768, 1.723, 1.747, 1.771, and those cells' mean density is 3.005 g/cm³."]}, "run_times": ["melt and quench on the learned potential PET-MAD-S 1.6 (with VASP's single points, to correct its pressure), 6 runs (102 atoms): 7,107 to 10,899 s each on 4 vCPUs (AMD EPYC).", "r²SCAN+rVV10 relaxation in VASP, 6 runs (102 atoms): 229 to 394 s each on 16 vCPUs (AMD EPYC).", "r²SCAN response to a field in VASP, 4 runs (102 atoms): 400 to 1,722 s each on 16 vCPUs (AMD EPYC, Intel Xeon).", "r²SCAN+rVV10 force constants in VASP, 4 runs (102 atoms): 457 to 597 s each on 16 vCPUs (AMD EPYC, Intel Xeon).", "r²SCAN+rVV10 elastic constants in VASP, 5 runs (102 atoms): 563 to 1,235 s each on 16 vCPUs (AMD EPYC, Intel Xeon).", "HSE06 levels in VASP, 4 runs (102 atoms): 86 to 411 s each on 16 vCPUs (AMD EPYC, Intel Xeon).", "r²SCAN optical spectrum in VASP, 4 runs (102 atoms): 428 to 700 s each on 16 vCPUs (AMD EPYC, Intel Xeon).", "r²SCAN+rVV10 elastic constants in VASP, with no result: 610 s on 16 vCPUs (Intel Xeon)."]}